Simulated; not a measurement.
{"formula": "ZnPtTeO6", "space_group": "P-31c", "property": "relaxed structure and formation energy", "method": {"name": "r²SCAN", "program": "dft", "known_error": "On oxides and halides in our tests, it missed measured formation enthalpies by 0.07 eV per atom and volumes by 1% on average. Its competing phases and elements may have used any of our builds. Put on one zero, their energies agreed within 0.13 meV per atom in nine of ten, but about one magnetic run in fifty ended in another state."}, "notes": ["A learned potential took the relaxation's first steps, and DFT finished it. No distortion of lower symmetry was looked for, except any that an order of spins or orbitals brings, so the crystal may be unstable against one.", "The values with spin–orbit coupling rest on a further run, with no atom moved. All the others leave it out.", "The hull is built from a list of measured and predicted phases of these elements, in the same method. Most of those were relaxed by a learned potential and then loosely by DFT, which in a few left the potential's cell as it was.", "In our tests the cohesive energies of 22 transition metals missed by 0.4 eV per atom on average, and a compound carries its elements' errors in proportion.", "The formation energy is relative to hcp Zn, fcc Pt, trigonal Te and O₂ molecules.", "The gap of an oxide of Zn, Cd, In or tetravalent Sn in r²SCAN is often half the real one."], "values": {"formation_energy_eV_per_atom": -1.046, "energy_above_hull_meV_per_atom": 9, "cohesive_energy_eV_per_atom": 3.99, "band_gap_eV": 2.08, "gap_is_direct": false, "least_direct_gap_eV": 2.46, "density_g_per_cm3": 7.91, "volume_Å3_per_atom": 11.29, "magnetic_order": "none", "formation_energy_with_spin_orbit_eV_per_atom": -1.049, "band_gap_with_spin_orbit_eV": 2.05, "least_direct_gap_with_spin_orbit_eV": 2.41, "dimensions_of_bonding": 3, "is_polar": false, "nearest_neighbours_Å": {"Te–O": 1.95, "Pt–O": 2.01, "Zn–O": 2.14}, "neighbours": {"Zn": "6 O at 2.14 Å [ZnO₆ octahedron, angles 87 to 93°]", "Pt": "6 O at 2.01 Å [PtO₆ octahedron, angles 81 to 95°]", "Te": "6 O at 1.95 Å [TeO₆ octahedron, angles 84 to 94°]", "O": "1 Te at 1.95 Å, 1 Pt at 2.01 Å and 1 Zn at 2.14 Å"}, "shortest_distances_of_other_pairs_Å": {"Zn–Pt": 3.71}, "lowest_mixture_of_other_formulas": [{"formula": "ZnTeO4", "space_group": "Pbcn", "share_of_atoms": 0.667, "formation_energy_eV_per_atom": -1.255, "structure_is_by_analogy": true}, {"formula": "PtO2", "space_group": "Pnnm", "share_of_atoms": 0.333, "formation_energy_eV_per_atom": -0.625, "structure_is_from": "the Materials Project"}], "energy_above_that_mixture_meV_per_atom": -1}, "structure": {"cell": {"a": 5.136, "c": 8.893}, "sites": [["Zn", "2b", 0, 0, 0], ["Pt", "2c", "1/3", "2/3", 0.25], ["Te", "2d", "2/3", "1/3", 0.25], ["O", "12i", 0.0091, 0.3541, 0.6317]], "relaxed_in": "r²SCAN", "before_relaxation": {"source": "a calculated one from the Alexandria database", "space_group": "P-31c", "cell": {"a": 5.207, "c": 9.07}, "sites": [["Zn", "2b", 0, 0, 0], ["Pt", "2c", "1/3", "2/3", 0.25], ["Te", "2d", "2/3", "1/3", 0.25], ["O", "12i", 0.0078, 0.355, 0.6317]]}}, "notes_on_the_results": {"notes": ["Through its 6 O, Zn shares corners with 6 Pt and 6 Te. Through its 6 O, Pt shares edges with 3 Te, and corners with 6 Zn. Through its 6 O, Te shares edges with 3 Pt, and corners with 6 Zn.", "The crystal lies 9 meV per atom above another structure of this formula, one built by analogy with a form of NiPtTeO₆, in space group P4_2nm. That structure has a formation energy of −1.055 eV per atom and 11.0 Å³ per atom, and is listed with 18 atoms in its primitive cell. On its own mesh of k-points, that structure's gap is 1.1 eV in r²SCAN.", "No moments survive from a start with parallel spins.", "The band gap is indirect, from a point near k = (0.53, −0.06, 0.35) to Γ. The least direct gap lies at a point near k = (0.22, 0.22, 0.42). Here k is in the reciprocal axes of the conventional cell."]}, "run_times": {"relaxation_and_ground_state": ["The learned potential PET-MAD, first guess at the structure, which DFT may not use (18 atoms): 16 s on 4 vCPUs (AMD EPYC).", "r²SCAN single point, 3 runs (18 atoms): from 7 s (48 k-points) to 18 s (320 k-points) on 4 vCPUs (AMD EPYC), summing to 36 s.", "r²SCAN relaxation (18 atoms, 48 k-points, 6 steps): 13 s on 4 vCPUs (AMD EPYC).", "r²SCAN single point with band energies, 3 runs (18 atoms, 48 k-points): from 10 s (bands at 27 k-points) to 14 s (bands at 51 k-points) on 4 vCPUs (AMD EPYC), summing to 35 s.", "r²SCAN+SOC single point with band energies (18 atoms, 48 k-points, bands at 11 k-points): 9 s on 16 vCPUs (AMD EPYC).", "Together these used 9.1 vCPU-minutes."]}}